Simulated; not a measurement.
{"formula": "Cu2In2O5", "space_group": "Pna2_1", "property": "magnetic ground state among collinear orders", "method": {"name": "r²SCAN", "program": "dft", "known_error": "On insulators without a U in our tests, it told rightly whether a magnet has a net moment or is an antiferromagnet in 124 of 135, missed measured ordered moments by 0.4 μB on average, and gave an order to 9 of 22 that really have none."}, "notes": ["The moments are spins alone, and a site's is that within a sphere whose radius is about 0.4 of its atom's shortest bond.", "A label such as Cu1 counts that element's sites, in the structure's order."], "caution": "Some of these results are doubtful; see the notes after them.", "values": {"magnetic_order": "antiferromagnetic", "kind_of_order_is_decided_in_this_method": true, "net_moment_μB_per_formula_unit": 0.0, "site_moments_μB": {"Cu1": [0.65, -0.65], "Cu2": [0.65, -0.65], "O1": [0.16, -0.16], "O2": [0.07, -0.07], "O3": [0.19, -0.19], "O4": [0.07, -0.07], "O5": [0.16, -0.16]}, "list_of_orders": [{"order": "the ground state's order (spins opposed in none of the Cu1–Cu2 pairs at 2.83 Å, none of the Cu1–Cu1 pairs at 3.30 Å, none at 5.32 Å and all of the Cu1–Cu2 pairs at 5.62 Å)", "energy_meV_per_magnetic_atom": -2.0}, {"order": "parallel spins", "energy_meV_per_magnetic_atom": 0}, {"order": "spins opposed in none of the Cu1–Cu2 pairs at 2.83 Å, all of the Cu1–Cu1 pairs at 3.30 Å, none at 5.32 Å and half of the Cu1–Cu2 pairs at 5.62 Å", "energy_meV_per_magnetic_atom": 2.4}, {"order": "spins opposed in all of the Cu1–Cu2 pairs at 2.83 Å, none of the Cu1–Cu1 pairs at 3.30 Å, all at 5.32 Å and all of the Cu1–Cu2 pairs at 5.62 Å", "energy_meV_per_magnetic_atom": 6.4}]}, "structure": {"cell": {"a": 10.576, "b": 3.296, "c": 12.301}, "sites": [["Cu", "4a", 0.0095, 0.1631, 0], ["Cu", "4a", 0.2401, 0.3466, 0.1062], ["In", "4a", 0.0384, 0.2907, 0.718], ["In", "4a", 0.2117, 0.2885, 0.3886], ["O", "4a", 0.071, 0.2115, 0.1503], ["O", "4a", 0.0776, 0.7755, 0.3593], ["O", "4a", 0.1244, 0.1893, 0.5528], ["O", "4a", 0.1723, 0.7911, 0.7467], ["O", "4a", 0.1787, 0.295, 0.9558]], "relaxed_in": "r²SCAN", "starting_structure": "a measured one from the Crystallography Open Database"}, "ground_state": {"method": "r²SCAN", "program": "dft", "energy_above_hull_meV_per_atom": 25}, "notes_on_the_results": {"notes": ["By their coarse meshes of k-points, the list's energies can be several meV off.", "Spins are parallel out to 5.33 Å, and opposed in all of the Cu1–Cu2 pairs at 5.62 Å and in all at 5.75 Å. The spins form (001) layers 1.3 to 4.8 Å apart, two up and two down.", "This is the lowest state found from 48 collinear starts. The list's distances and energies, per Cu, are from rougher runs with fewer k-points, on the structure relaxed from parallel spins. With the full k-points, and relaxed only where that promised a gain, this state lies 1.9 meV per Cu below parallel spins. The list leaves out further states, from +2.7 up.", "Without a U, the gap in r²SCAN of a compound with moments on an open d shell can be several times too narrow."]}}